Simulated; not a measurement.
{"formula": "PtGeSe3", "space_group": "C2/m", "property": "infrared spectrum", "method": {"name": "r²SCAN+rVV10, from the harmonic vibrations at Γ and the Born charges, with the response to a field in r²SCAN", "program": "dft", "known_error": "In our tests of r²SCAN on 200 measured infrared and Raman lines of 41 crystals, half of the frequencies were within 1.6% and nine in ten within 7%, soft ones worst, but no intensity was compared with a measurement."}, "notes": ["By symmetry, the optical modes are 10Ag + 5Bg, seen in Raman spectra alone; and 4Au + 8Bu, seen in infrared spectra alone.", "Only a few kinds of bond are examined in naming a mode's motion, so it may also stretch others.", "The lines are at their harmonic, transverse frequencies. Stability away from Γ wasn't calculated. Intensities are areas, averaged over directions and for a mole of the formula as it's written. A relative one has the largest as 100, and is null where symmetry forbids the line. Brackets give the direction of the field that is absorbed. Only the main shares of the kinetic energy are given.", "The values leave out spin–orbit coupling."], "caution": "The crystal's structure or ground state is in some doubt; see the notes after the results.", "values": {"infrared_active_lines": 12, "strongest_line_cm-1": 252, "its_intensity_km_per_mol": 154, "total_intensity_km_per_mol": 365, "highest_polar_longitudinal_frequency_cm-1": 308, "lines": [{"frequency_cm-1": 35, "symmetry": "Ag", "relative_intensity": null, "raman_active": true, "kinetic_energy": "Se 64%, Pt 20%, Ge 15%"}, {"frequency_cm-1": 37, "symmetry": "Ag", "relative_intensity": null, "raman_active": true, "kinetic_energy": "Se 54%, Pt 28%, Ge 18%"}, {"frequency_cm-1": 40, "symmetry": "Bg", "relative_intensity": null, "raman_active": true, "kinetic_energy": "Pt 59%, Se 41%"}, {"frequency_cm-1": 47, "symmetry": "Ag", "relative_intensity": null, "raman_active": true, "kinetic_energy": "Pt 64%, Se 25%"}, {"frequency_cm-1": 69, "symmetry": "Bg", "relative_intensity": null, "raman_active": true, "kinetic_energy": "Se 51%, Ge 48%"}, {"frequency_cm-1": 69, "symmetry": "Bu (⊥ b)", "relative_intensity": 0, "raman_active": false, "kinetic_energy": "Se 84%, Pt 16%"}, {"frequency_cm-1": 71, "symmetry": "Au (∥ b)", "relative_intensity": 0, "raman_active": false, "kinetic_energy": "Se 45%, Ge 34%, Pt 21%"}, {"frequency_cm-1": 89, "symmetry": "Ag", "relative_intensity": null, "raman_active": true, "kinetic_energy": "Se 84%"}, {"frequency_cm-1": 96, "symmetry": "Bu (⊥ b)", "relative_intensity": 2, "raman_active": false, "kinetic_energy": "Se 57%, Ge 23%, Pt 19%"}, {"frequency_cm-1": 104, "symmetry": "Ag", "relative_intensity": null, "raman_active": true, "kinetic_energy": "Se 53%, Ge 25%, Pt 21%"}, {"frequency_cm-1": 111, "symmetry": "Bu (⊥ b)", "relative_intensity": 9, "raman_active": false, "kinetic_energy": "Pt 41%, Se 34%, Ge 25%"}, {"frequency_cm-1": 177, "symmetry": "Bu (⊥ b)", "relative_intensity": 1, "raman_active": false, "kinetic_energy": "Se 90%"}, {"frequency_cm-1": 192, "symmetry": "Au (∥ b)", "relative_intensity": 0, "raman_active": false, "kinetic_energy": "Se 100%", "motion": "stretches Pt–Se"}, {"frequency_cm-1": 194, "symmetry": "Bg", "relative_intensity": null, "raman_active": true, "kinetic_energy": "Se 99%", "motion": "stretches Pt–Se"}, {"frequency_cm-1": 207, "symmetry": "Ag", "relative_intensity": null, "raman_active": true, "kinetic_energy": "Se 86%"}, {"frequency_cm-1": 209, "symmetry": "Ag", "relative_intensity": null, "raman_active": true, "kinetic_energy": "Se 55%, Pt 40%", "motion": "stretches Pt–Se"}, {"frequency_cm-1": 215, "symmetry": "Bu (⊥ b)", "relative_intensity": 1, "raman_active": false, "kinetic_energy": "Se 92%", "motion": "stretches Pt–Se"}, {"frequency_cm-1": 222, "symmetry": "Bu (⊥ b)", "relative_intensity": 0, "raman_active": false, "kinetic_energy": "Se 69%, Pt 31%", "motion": "stretches Pt–Se"}, {"frequency_cm-1": 232, "symmetry": "Ag", "relative_intensity": null, "raman_active": true, "kinetic_energy": "Se 100%"}, {"frequency_cm-1": 234, "symmetry": "Bg", "relative_intensity": null, "raman_active": true, "kinetic_energy": "Se 60%, Pt 40%", "motion": "stretches Pt–Se"}, {"frequency_cm-1": 236, "symmetry": "Au (∥ b)", "relative_intensity": 40, "raman_active": false, "kinetic_energy": "Se 58%, Pt 38%", "motion": "stretches Pt–Se"}, {"frequency_cm-1": 252, "symmetry": "Au (∥ b)", "relative_intensity": 100, "raman_active": false, "kinetic_energy": "Se 50%, Ge 48%", "motion": "stretches Ge–Se"}, {"frequency_cm-1": 253, "symmetry": "Bg", "relative_intensity": null, "raman_active": true, "kinetic_energy": "Ge 50%, Se 49%", "motion": "stretches Ge–Se"}, {"frequency_cm-1": 272, "symmetry": "Ag", "relative_intensity": null, "raman_active": true, "kinetic_energy": "Ge 60%, Se 40%", "motion": "stretches Ge–Se"}, {"frequency_cm-1": 296, "symmetry": "Bu (⊥ b)", "relative_intensity": 52, "raman_active": false, "kinetic_energy": "Ge 60%, Se 40%", "motion": "stretches Ge–Se"}, {"frequency_cm-1": 302, "symmetry": "Bu (⊥ b)", "relative_intensity": 31, "raman_active": false, "kinetic_energy": "Ge 59%, Se 41%", "motion": "stretches Ge–Se"}, {"frequency_cm-1": 310, "symmetry": "Ag", "relative_intensity": null, "raman_active": true, "kinetic_energy": "Ge 61%, Se 39%", "motion": "stretches Ge–Se"}]}, "structure": {"cell": {"a": 14.92, "b": 3.645, "c": 9.532, "beta": 107.72}, "sites": [["Pt", "4i", 0.1195, 0, 0.4749], ["Ge", "4i", 0.4169, 0, 0.1936], ["Se", "4i", 0.1289, 0, 0.9721], ["Se", "4i", 0.3189, 0, 0.3513], ["Se", "4i", 0.4155, 0, 0.7042]], "relaxed_in": "r²SCAN+rVV10", "starting_structure": "a calculated one from the Open Quantum Materials Database"}, "ground_state": {"method": "r²SCAN+rVV10", "program": "dft", "energy_above_hull_meV_per_atom": 80, "magnetic_order": "none"}, "notes_on_the_results": {"notes": ["The Born charges, as means over directions and each element's atoms, are 0.22 for Pt, 2.28 for Ge and −0.83 for Se. A line's dipole needn't follow from the mean Born charges, since their principal values run from −0.67 to 1.41 for Pt, from 1.71 to 2.80 for Ge and from −2.61 to 0.09 for Se.", "The remaining notes are on the crystal's structure and ground state.", "The crystal's relaxation moved far from the starting structure.", "At its size, the gap in r²SCAN+rVV10 is typically 20 to 40% too narrow, by our tests, and can be under half the real one."]}, "run_times": {"this_property": ["r²SCAN+rVV10 finite-difference Γ-point phonons with their ground state (10 atoms, 120 k-points): 88 s on 16 vCPUs (AMD EPYC).", "r²SCAN DFPT permittivity and Born charges with their ground state (10 atoms, 120 k-points, further k-points of its own for the field's response): 2.0 min on 16 vCPUs (Intel Xeon).", "Together these used 56 vCPU-minutes."]}}